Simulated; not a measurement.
{"formula": "Sr4PdO6", "space_group": "R-3c", "property": "large polarons", "method": {"name": "r²SCAN, by Fröhlich's model and Feynman's solution of it, from the band masses, the Born charges and the vibrations at Γ", "program": "dft", "known_error": "In our tests on six simple semiconductors and halides, the electrons' coupling lay within 20% of the value that follows from measurements in five (listed by Devreese, arXiv:cond-mat/0004497) and was half of it in CuCl (whose measured phonon we took from memory), and holes, edges of d or f bands and compounds of Pb, Bi or Po weren't tested."}, "notes": ["Masses are in electron masses, at the polar phonons' energy from each band edge, and α is the Fröhlich coupling. The model leaves out short-range forces, which can trap a carrier whatever its α.", "Here k is in the reciprocal vectors of the cell that is given.", "The remaining notes are on the crystal's structure and ground state.", "In our tests on compounds of Rh, Ir, Pd, Pt or Au with oxygen or a halogen, the gap in r²SCAN was typically 30 to 50% narrower than HSE06's, which may itself be too wide."], "structure": {"cell": {"a": 9.724, "c": 11.901}, "sites": [["Sr", "6a", 0, 0, 0.25], ["Sr", "18e", 0.3696, 0, 0.25], ["Pd", "6b", 0, 0, 0], ["O", "36f", 0.0271, 0.1848, 0.4004]], "relaxed_in": "r²SCAN", "starting_structure": "a calculated one from the Materials Project"}, "values": {"electron_frohlich_coupling": 4.37, "electron_polaron_binding_meV": 228, "electron_polaron_mass_m_e": null, "hole_frohlich_coupling": 3.47, "hole_polaron_binding_meV": 176, "hole_polaron_mass_m_e": 4.0, "mean_longitudinal_polar_phonon_meV": 48}, "ground_state": {"method": "r²SCAN", "program": "dft", "energy_above_hull_meV_per_atom": 0, "magnetic_order": "none"}, "notes_on_the_results": {"notes": ["ε∞ is 4.55 and ε₀ is 14.6, and 1/ε∞ − 1/ε₀, as a mean over directions, is 0.151. The longitudinal polar modes that screen most lie between 27 and 70 meV.", "Electrons, at Γ: the conductivity mass is 3.2, and α uses ⟨√m⟩² = 2.9, over 2 bands. Summed over the polar modes, α is 4.37, and with a mean phonon of 49 meV the length √(ħ/2mω) is 5.2 Å. The polaron is bound by 228 meV, and its mass is 12. With the band's anisotropy, the coupling adds to the polaron's mass, to first order, as α = 5.29 would in a round band. The bands' mixing, which is left out, would make the polaron heavier. By direction and band, the masses run from about 1.5 to 11 or more, so one mass stands for them only roughly. So heavy a carrier, with so short a length, may really be a small polaron, which this model doesn't describe. The band is no ellipsoid, and by a rough estimate its warping could change the polaron's mass by over a fifth. So the polaron's mass counts as no value.", "Holes, at Γ: the conductivity mass is 1.8, and α uses ⟨√m⟩² = 1.8. Summed over the polar modes, α is 3.47, and with a mean phonon of 48 meV the length √(ħ/2mω) is 6.7 Å. The polaron is bound by 176 meV, and its mass is 4.0. Another valley at the zone-boundary point k = (0.5, 0.5, 0), 0.12 eV further from the gap, is left out.", "Each band within 0.12 eV of an edge is calculated out to 0.4 Å⁻¹ from it, and interpolated smoothly between the calculated directions. The conductivity mass is from the carriers' mean squared speed in those bands, by Boltzmann's weights. Their kT is set to two fifths of the phonons' energy, so that a parabolic band's current would be carried at that energy.", "For the coupling and the range of masses, a band is taken as a parabola in each direction, which understates α and the polaron's mass where it flattens further out. Where it doesn't reach the phonons' energy, the parabola is fitted where it comes nearest to that, and is rough. In the coupling, a split-off band counts by its Boltzmann factor at 300 K, or is left out if it's over 0.04 eV away and flat in some direction. A polaron's mass is the conductivity mass times the factor that Feynman's whole solution gives for the ellipsoid that best fits its band."]}, "run_times": {"this_property": ["r²SCAN DFPT Γ-point phonons, permittivity and Born charges with their ground state (22 atoms, 54 k-points, 54-point k-mesh for the density and further k-points of its own for the field's response): 60 s on 16 vCPUs (AMD EPYC).", "r²SCAN single point with band energies (22 atoms, 32 k-points, bands at 56 k-points): 10 s on 16 vCPUs (AMD EPYC).", "r²SCAN single point with band energies, 9 runs (22 atoms, 32 k-points): from 9 s (bands at 7 k-points) to 50 s (bands at 19 k-points) on 4 vCPUs, summing to 3.2 min.", "Together these used 31 vCPU-minutes."]}}